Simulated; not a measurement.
{"formula": "Sr2CmRuO6", "space_group": "P2_1/c", "property": "electric field gradients and quadrupole couplings", "method": {"name": "r²SCAN", "program": "dft", "known_error": "In our tests on 74 crystals, none a known magnet or with a U, 83 quadrupole couplings lay typically 10% from the measured ones, but small ones can be far off, and in four salts with nearly degenerate d orbitals Fe's Mössbauer splittings were mostly 1.6 to 3 times too large."}, "notes": ["The gradients are for atoms at rest. Vzz is the tensor's principal value of largest size. A coupling is the size of eQVzz/h, for the isotope's tabulated quadrupole moment Q (Stone, IAEA, INDC(NDS)-0833, 2021). A site's number counts its element's sites in the structure's order.", "Spin–orbit coupling is left out, which can move the gradients at and beside Cm. In our tests it moved some heavy elements' by next to nothing, and Bi's in Bi₂Se₃ by over half.", "The gradients are those of the magnetic state, whose order, uneven filling of the orbitals or slight distortion can give a site a gradient or an asymmetry that the structure's symmetry forbids. Where it makes a site's atoms differ, the largest is given. An NQR line leaves out the hyperfine field of that order, which would split it.", "The remaining notes are on the crystal's structure and ground state.", "Nearly all the compounds of Cm from which the hull is built are copies of like elements' compounds, so a missing competing phase is likelier than usual.", "The ground state's two gaps alone don't show whether spin–orbit coupling has inverted the bands.", "With spin–orbit coupling a gap in r²SCAN is usually too narrow, unless the bands are inverted, so it needn't be nearer the real one than the gap without.", "The magnetic orders were compared without spin–orbit coupling, which is strong on Ru, and can change which is lowest.", "r²SCAN can choose the wrong magnetic order, or give one to a crystal that really has none."], "caution": "The crystal's structure or ground state is in some doubt; see the notes after the results.", "values": {"sites": {"Sr": {"Vzz_1e21_V_per_m2": -4.59, "asymmetry": 0.33, "isotope": "87Sr", "quadrupole_coupling_size_MHz": 33.9, "highest_NQR_line_MHz": 5.59}, "Cm": {"Vzz_1e21_V_per_m2": null}, "Ru": {"Vzz_1e21_V_per_m2": 0.65, "asymmetry": 0.42, "isotope": "101Ru", "quadrupole_coupling_size_MHz": 7.19, "highest_NQR_line_MHz": 2.09}, "O1": {"Vzz_1e21_V_per_m2": 5.68, "asymmetry": 0.14, "Vzz_axis": "towards a neighbouring Ru", "isotope": "17O", "quadrupole_coupling_size_MHz": 3.51, "highest_NQR_line_MHz": 1.05}, "O2": {"Vzz_1e21_V_per_m2": 5.43, "asymmetry": 0.28, "Vzz_axis": "towards a neighbouring Ru", "isotope": "17O", "quadrupole_coupling_size_MHz": 3.36, "highest_NQR_line_MHz": 0.994}, "O3": {"Vzz_1e21_V_per_m2": 5.68, "asymmetry": 0.31, "Vzz_axis": "towards a neighbouring Ru", "isotope": "17O", "quadrupole_coupling_size_MHz": 3.52, "highest_NQR_line_MHz": 1.04}}}, "structure": {"cell": {"a": 5.81, "b": 5.888, "c": 10.049, "beta": 124.82}, "sites": [["Sr", "4e", 0.2609, 0.0405, 0.7509], ["Cm", "2a", 0, 0, 0], ["Ru", "2d", 0.5, 0, 0.5], ["O", "4e", 0.1885, 0.0228, 0.27], ["O", "4e", 0.2726, 0.6931, 0.0422], ["O", "4e", 0.3556, 0.2287, 0.0446]], "relaxed_in": "r²SCAN", "starting_structure": "a guess, made by putting other elements into another crystal's structure, with its cell estimated from like compounds, by learned potentials and a fit to DFT's volumes"}, "ground_state": {"method": "r²SCAN", "program": "dft", "energy_above_hull_meV_per_atom": 0, "magnetic_order": "ferrimagnetic"}, "notes_on_the_results": {"notes": ["In 10²¹ V/m², Vzz comes out as +4.85 (asymmetry 0.50) at Cm. That isn't given as a value, since the f shell may be partly filled, and this calculation can't be relied on for which of its orbitals are filled.", "By Löwdin's projections, O1's p orbital along the axis of Vzz holds 1.54 electrons, and the two across it 1.69 each on average; O2's p orbital along the axis of Vzz holds 1.54 electrons, and the two across it 1.69 each on average; O3's p orbital along the axis of Vzz holds 1.54 electrons, and the two across it 1.69 each on average. These counts move charge from anions to cations, so they compare only between sites with like neighbours, and to about 0.03 electron. In our tests an imbalance of under 0.2 electron followed the gradient poorly.", "The remaining notes are on the crystal's structure and ground state.", "Without a U, the gap in r²SCAN of a compound with moments on an open d shell can be several times too narrow."]}, "run_times": {"this_property": ["r²SCAN single point with electric field gradients (20 atoms, 150 k-points, spin-polarised): 53 s on 16 vCPUs (Intel Xeon).", "r²SCAN single point (20 atoms, 150 k-points, spin-polarised): 76 s on 16 vCPUs (Intel Xeon).", "Together these used 34 vCPU-minutes."]}}